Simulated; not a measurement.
{"formula": "PtAu2F6", "space_group": "P2_1/c", "property": "Seebeck coefficient against doping and temperature", "of": {"carriers": "electrons"}, "method": {"name": "Boltzmann equation at a constant relaxation time, on r²SCAN's bands with spin–orbit coupling and without rVV10", "program": "The DFT code and BoltzTraP2 26.3.1", "known_error": "In our tests on 18 doped crystals with gaps under 1 eV in r²SCAN, it missed 76 measured coefficients by 24 μV/K in the median, and nine in ten by under 100. Our checks add no k-points between the lines that a note describes, so a value can occasionally be off by several times what they show, above all where many bands cross near an edge, as in a supercell."}, "notes": ["Each mass is that of one parabolic band with as many electrons and the same conductivity or Seebeck coefficient. Those are of the electrons alone, and count the undoped crystal's own among them.", "While one sign of carrier conducts, the coefficient depends on how the relaxation time changes with energy, and not on its length. The second set of values has scattering in proportion to the density of states, which in doped crystals missed measurements by more, nearly always falling short, and sometimes had the wrong sign.", "Doping only moves the Fermi level in the static crystal's bands, which is crude at 10²¹ per cm³. Phonon drag and polarons are left out, and whether the crystal can be so doped or so heated isn't calculated."], "caution": "Some of these results are doubtful; see the notes after them.", "values": {"net_doping_per_cm3": [1e+18, 1e+19, 1e+20, 1e+21], "seebeck_coefficient_microvolt_per_K": {"300 K": [-656, -458, -264, -94], "600 K": [-210, -515, -342, -153], "900 K": [30, -82, -344, -186]}, "seebeck_coefficient_with_scattering_by_density_of_states_microvolt_per_K": {"300 K": [-608, -410, -220, -75], "600 K": [-252, -481, -304, -121], "900 K": [41, -68, -312, -155]}, "seebeck_coefficient_by_axis_microvolt_per_K": {"best conducting": {"300 K": [-664, -466, -272, -100], "600 K": [-77, -512, -349, -160], "900 K": [136, 23, -335, -192]}, "second": {"300 K": [-656, -458, -264, -90], "600 K": [-571, -527, -335, -143], "900 K": [-410, -429, -363, -172]}, "third": {"300 K": [-607, -409, -212, -42], "600 K": [-325, -481, -301, -140], "900 K": [-170, -243, -356, -202]}}, "conductivity_over_relaxation_time_1e18_per_ohm_m_s": {"300 K": [0.014, 0.14, 1.3, 12], "600 K": [0.033, 0.13, 1.2, 11], "900 K": [0.41, 0.42, 1.2, 10]}, "conductivity_over_relaxation_time_by_axis_1e18_per_ohm_m_s": {"best conducting": {"300 K": [0.023, 0.23, 2.3, 23], "600 K": [0.071, 0.23, 2.2, 22], "900 K": [0.97, 0.94, 2.2, 20]}, "second": {"300 K": [0.014, 0.14, 1.4, 12], "600 K": [0.024, 0.12, 1.2, 11], "900 K": [0.21, 0.26, 1.1, 9.4]}, "third": {"300 K": [0.0036, 0.036, 0.33, 1.6], "600 K": [0.0053, 0.022, 0.21, 1.5], "900 K": [0.049, 0.054, 0.18, 1.5]}}, "undoped_seebeck_coefficient_microvolt_per_K": {"300 K": 35, "600 K": 29, "900 K": 43}, "undoped_seebeck_coefficient_with_scattering_by_density_of_states_microvolt_per_K": {"300 K": -27, "600 K": -37, "900 K": 54}, "undoped_seebeck_coefficient_by_axis_microvolt_per_K": {"best conducting": {"300 K": 267, "600 K": 173, "900 K": 149}, "second": {"300 K": -537, "600 K": -488, "900 K": -407}, "third": {"300 K": -418, "600 K": -178, "900 K": -161}}, "undoped_conductivity_over_relaxation_time_1e18_per_ohm_m_s": {"300 K": 2.4e-05, "600 K": 0.031, "900 K": 0.41}, "undoped_conductivity_over_relaxation_time_by_axis_1e18_per_ohm_m_s": {"best conducting": {"300 K": 5.1e-05, "600 K": 0.071, "900 K": 0.97}, "second": {"300 K": 1.7e-05, "600 K": 0.018, "900 K": 0.21}, "third": {"300 K": 5.3e-06, "600 K": 0.0045, "900 K": 0.048}}, "undoped_carriers_of_each_sign_per_cm3": {"300 K": 890000000000000.0, "600 K": 1.3e+18, "900 K": 1.8e+19}, "fermi_level_above_the_conduction_band_bottom_eV": {"300 K": [-0.13, -0.07, -0.01, 0.09], "600 K": [-0.29, -0.2, -0.08, 0.07], "900 K": [-0.31, -0.29, -0.17, 0.03]}, "conductivity_mass_in_electron_masses": {"300 K": [2.1, 2.1, 2.1, 2.3], "600 K": [2.3, 2.3, 2.3, 2.5], "900 K": [2.6, 2.6, 2.6, 2.8]}, "seebeck_mass_in_electron_masses": {"300 K": [3.5, 3.5, 3.5, 3.4], "600 K": [3.3, 3.3, 3.3, 3.1], "900 K": [3.0, 3.0, 3.0, 2.9]}, "highest_power_factor_over_relaxation_time_1e10_W_per_m_K2_s": {"300 K": 13, "600 K": 27, "900 K": 36}, "doping_at_that_power_factor_per_cm3": {"300 K": 4e+20, "600 K": 9e+20, "900 K": 1e+21}, "seebeck_coefficient_at_that_power_factor_microvolt_per_K": {"300 K": -151, "600 K": -165, "900 K": -186}, "gap_of_these_bands_eV": 0.63}, "structure": {"cell": {"a": 5.413, "b": 5.523, "c": 8.653, "beta": 98.77}, "sites": [["Pt", "2a", 0, 0, 0], ["Au", "4e", 0.4569, 0.1961, 0.7503], ["F", "4e", 0.0222, 0.5079, 0.7249], ["F", "4e", 0.2152, 0.2135, 0.5328], ["F", "4e", 0.3064, 0.6943, 0.5302]], "relaxed_in": "r²SCAN+rVV10", "starting_structure": "a calculated one from the Alexandria database"}, "ground_state": {"method": "r²SCAN+rVV10", "program": "dft", "energy_above_hull_meV_per_atom": 66, "magnetic_order": "none"}, "notes_on_the_results": {"notes": ["The undoped crystal's own electrons and holes change the coefficient by 10 μV/K or more up to 10¹⁹ per cm³ at 600 K and up to 10²⁰ at 900 K, and the second set's often at heavier doping and lower temperature too. Those values, of which some even have their sign reversed, hang on the gap, and on giving electrons and holes the same relaxation time. r²SCAN usually makes a gap too narrow. HSE06 gives these bands a gap of 1.52 eV.", "The bands have a gap of 0.63 eV, against a gap of 0.69 eV without spin–orbit coupling.", "Within 0.3 eV of their bottom, the conduction bands have minima at the zone-boundary point k = (0.5, 0.5, 0) (one valley, shared by 2 bands) and at Γ (one valley, 0.18 eV higher). Here k is in the reciprocal axes of the conventional cell. Valleys with a barrier of under 15 meV between them count as one. Where two bands cross, the interpolation can make the crossing look like a valley.", "The sums count the calculated bands' states within 1.2 eV of the band edges, with BoltzTraP2's limit on the Fermi function's argument (fd._FD_XMAX) set to 60. For the second set, our script finds the mean squared velocity at each energy in bins of 0.005 meV, on up to eight randomly shifted k-meshes.", "BoltzTraP2 interpolated the bands from 1,279 k-points that symmetry leaves distinct, and misses further points near the edges by about 1 meV. The crystal's lattice planes lie up to 8.6 Å apart, so each k-point near a band edge was put on a line of 16 across the zone, at right angles to those planes. As a check, the sums were repeated with lines of half as many, and with a Fourier series that is smoother from one line to the next, each time with other random shifts. That changes the given tables of Seebeck coefficients and conductivities by 1% or less, with a coefficient's size taken as at least 86 μV/K and at most 500.", "The undoped values hang on the gap, and the coefficient above all on the assumption that electrons and holes have the same relaxation time. At 300 and 600 K the two sets disagree even in its sign, so the bands alone don't settle it. At 300 K they hold only for a perfect crystal, since a real one's defects can outnumber so few carriers.", "The values without an axis are for grains of all orientations side by side. In so low a symmetry the axes are the conductivity's principal ones, which are found anew at each doping and temperature. It can conduct under 5% as well along the third as it does at best, so the coefficient there is of little use, and a few carriers of the other sign can set it.", "The highest power factor is sought among the dopings of 10¹⁷ to 10²¹ per cm³ that give the coefficient the carriers' own sign, and leave the Fermi level within 0.5 eV of the gap. At 900 K it is still rising at one of those limits.", "The remaining notes are on the crystal's structure and ground state.", "The crystal's relaxation moved far from the starting structure.", "In our tests on compounds of Rh, Ir, Pd, Pt or Au with oxygen or a halogen, so narrow a gap in r²SCAN+rVV10 was typically 45 to 65% narrower than HSE06's, which may itself be too wide."]}, "run_times": {"this_property": ["r²SCAN single point (18 atoms, 36 k-points): 13 s on 4 vCPUs (AMD EPYC).", "r²SCAN single point (18 atoms, 168 k-points): 14 s on 16 vCPUs (AMD EPYC).", "r²SCAN single point with band energies, 2 runs (18 atoms, 90 k-points): 12 s (bands at 21 k-points) and 17 s (bands at 175 k-points) on 16 vCPUs (AMD EPYC).", "r²SCAN single point with band energies (18 atoms, 90 k-points, bands at 11 k-points): 25 s on 4 vCPUs (AMD EPYC).", "r²SCAN+SOC single point with band energies, 3 runs (18 atoms, 80 k-points): from 44 s (bands at 53 k-points) to 1.8 min (bands at 144 k-points) on 16 vCPUs (Intel Xeon), summing to 3.9 min.", "r²SCAN+SOC single point with band energies, 5 runs (18 atoms, 80 k-points): from 73 s to 1.8 min (both of those: bands at 197 k-points) on 16 vCPUs (Intel Xeon), summing to 7.2 min.", "BoltzTraP2, band interpolation and Boltzmann transport, 3 runs (18 atoms, 8 bands): from 10 s (651 irreducible k-points) to 17 s (1,279 irreducible k-points) on 4 vCPUs (AMD EPYC), summing to 42 s.", "BoltzTraP2, band interpolation and search for valleys (18 atoms, 8 bands, 301 irreducible k-points): 3 s on 4 vCPUs (AMD EPYC).", "Together these used 3.2 vCPU-hours."]}}